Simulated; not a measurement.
{"formula": "GdCu4In", "space_group": "F-43m", "property": "surface energy and work function", "of": {"face": "(1 1 1)", "terminations": ["3 Cu, with Gd at 1.56 Å beneath it as cut", "In, with Cu at 0.51 Å beneath it as cut"]}, "method": {"name": "r²SCAN on a slab", "program": "dft", "known_error": "In our r²SCAN tests on four faces of Fe and Ni, work functions were 0.25 to 1.0 eV too low, and Fe's mean surface energy matched measurement; other magnets' are untested."}, "notes": ["The slab was started in the crystal's magnetic order, and no other was tried at the face.", "The surface stress is rough: in our test on one face of a metal, it went from 0.8 to 1.9 N/m with the mesh and the thickness.", "The moments are sizes, for each element's outermost atoms, however deep those lie. Each is within a sphere whose radius is about 0.4 of its atom's shortest bond, so a change in that bond at the face changes the value by that alone.", "The cut breaks 26.7 Cu–In (2.99 Å), 13.3 Cu–Cu (2.54 Å), 13.3 Gd–Cu (2.99 Å) and 4.4 Gd–In (3.12 Å) bonds per nm², for the two new faces together.", "The slab's two sides differ, so its energy and stress are their means, and any pair of numbers is in the order of the terminations.", "The slab is bare and stoichiometric. A learned potential (PET-OMat, with Tb for Gd) chose its cut and starting positions, from which r²SCAN relaxed it, with its middle held. A reconstruction may have been missed, and no other thickness was tried.", "The remaining notes are on the crystal's structure and ground state.", "r²SCAN can choose the wrong magnetic order in a metal."], "structure": {"cell": {"a": 7.206}, "sites": [["Gd", "4a", 0, 0, 0], ["Cu", "16e", 0.6244, 0.6244, 0.6244], ["In", "4c", 0.25, 0.25, 0.25]], "relaxed_in": "r²SCAN", "starting_structure": "a calculated one from the Materials Project", "slab": {"atoms": 72, "thickness_A": 12.5, "surface_cell": {"a": 8.83, "b": 10.19, "gamma": 90.0}}}, "values": {"mean_surface_energy_J_per_m2": 1.58, "work_function_eV": [4.87, 4.59], "mean_tensile_surface_stress_averaged_over_directions_N_per_m": 1.0, "outer_atoms_move_out_from_slab_middle_A": [{"Cu": -0.08}, {"In": -0.06}], "moment_within_spheres_of_topmost_atoms_μB": [{"Gd": 7.07}, {"Gd": 7.12}], "their_moment_within_spheres_in_the_crystal_μB": [{"Gd": 7.07}, {"Gd": 7.07}]}, "ground_state": {"method": "r²SCAN", "program": "dft", "energy_above_hull_meV_per_atom": 0, "magnetic_order": "antiferromagnetic"}, "notes_on_the_results": {"notes": ["Another cut of this face gives 1.53 J/m², as the mean of its two sides."]}, "run_times": {"this_property": ["The learned potential PET-OMat, first guess at the structure, which DFT may not use (24 atoms): 10 s on 4 vCPUs (AMD EPYC).", "The learned potential PET-OMat, screening and relaxations of candidate slabs, 3 runs (at most 96 atoms): from 61 s (1 face) to 2.0 min (5 faces) on 16 vCPUs, summing to 4.7 min.", "r²SCAN relaxation in a fixed cell, 5 runs (spin-polarised, cell with vacuum): from 2.5 min (48 atoms, 25 k-points, 5 steps) to 6.7 min (72 atoms, 25 k-points, 5 steps) on 16 vCPUs, summing to 20 min.", "r²SCAN relaxation in a fixed cell (72 atoms, 20 k-points, spin-polarised, cell with vacuum, 5 steps): 12 s on one H100 GPU.", "r²SCAN single point, 5 runs (spin-polarised, cell with vacuum): from 4.8 min (48 atoms, 64 k-points) to 15 min (72 atoms, 49 k-points) on 16 vCPUs, summing to 40 min.", "r²SCAN single point, 4 runs (spin-polarised): from 10 s (24 atoms, 576 k-points) to 17 s (72 atoms, 42 k-points, cell with vacuum) on one H100 GPU, summing to 53 s.", "Together these used 17 vCPU-hours and 65 s of an H100.", "These runs were for 6 cuts of its faces together."]}}